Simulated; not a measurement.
{"step": "H in the O vacancy → the vacancy + H on a nearby anion, in a cell of charge +1", "site": "a vacancy of O", "place": "0.2 Å into the amorphous HfO₂ from interface 1, amorphous InGaZn₄O₇ under amorphous HfO₂", "stack": "amorphous HfO₂ on amorphous InGaZn₄O₇", "series": ["the reactions of one O vacancy (at O236, a vacancy of O) in a stack of amorphous HfO₂ on amorphous InGaZn₄O₇, by the reagent", "the step H in the O vacancy → the vacancy + H on a nearby anion, in a cell of charge +1, at the O vacancy of amorphous HfO₂ in a stack of amorphous HfO₂ on amorphous InGaZn₄O₇, by its depth at interface 1, amorphous InGaZn₄O₇ under amorphous HfO₂"], "model": "The clean cell has 263 atoms and is 11.0 × 11.0 Å in the plane. It repeats 14 Å of amorphous InGaZn₄O₇ and 12 Å of amorphous HfO₂, with no vacuum. The periodic stack has 14 Å of amorphous InGaZn₄O₇ and 12 Å of amorphous HfO₂, with two abrupt interfaces and no hydrogen. Both glasses were melted and quenched together, with walls to keep their cations from mixing, on the learned potential NEP89, and then annealed on the learned potential PET-MAD, while a restraint kept the layers from polarising along the normal. This one was chosen from 10 that r²SCAN relaxed, by their energies, gaps, built-in fields and odd coordinations. r²SCAN aged it by keeping whichever of 560 local disturbances lowered it, and relaxed its atoms and its period at a fixed area. It is one model of many possible local structures.", "method": "Plane-wave PAW DFT in our DFT code, with waves that fade out about a cutoff of 510 eV and end at 561, the one k-point (¼, ¼, ¼) and 0.01 eV of Gaussian smearing. A model of springs sketched routes for this step, with its possible partners and the sides from which they meet. A learned potential followed those, and proposed 4 routes. The meta-GGA r²SCAN took a single point at each one's top, and relaxed the ends of each, with all atoms free in a fixed lattice. It ran a climbing-image nudged elastic band of five inner images on 2 of them, and the one with about the lowest top is given, with a preference for the named bonds and for low ends. The screened hybrid HSE06 then relaxed that route's ends and band again. The values in the double range-separated hybrid HISS are single points on HSE06's structures. A charge's periodic images are removed by this study's own solution of Komsa and Pasquarello's model for layered dielectrics. A band edge is the bulk's in the same functional, lined up by the potential in its layer. Every functional's start, top and end were solved with a search for lower electronic states. This is one step at one site of one model, and another mechanism can be lower. The energies have no vibrations, tunnelling or temperature.", "known_errors": "Against 10 measured activation energies of H₂'s reaction with dangling bonds and of the H's loss, with zero-point terms, HSE06 was 0.35 eV off on average (16% of their size). That missed our marks, but beat predicting no change between like cases. The others' mean misses were: HISS 0.36 eV (17%), r²SCAN 0.39 eV (18%). At the Si and Ge of a channel, its barriers counted from H₂ in the gas were on average 0.33 eV too low (21%), and its energies to free an H atom 0.48 eV too high (18%). Some of the measured barriers count from H₂ dissolved in the oxide, which could move that first error by 0.1 eV (6%) either way. Those are all in Si, SiGe, SiC or SiO₂, and no other material's, passivant's or step's energy was checked. In 162 cases drawn at random, a wider search from another seed found a top over 0.1 eV lower in r²SCAN for 11, by up to 1.05 eV (65% of its barrier). In 124 cases, VASP's r²SCAN barrier on the same structures differed by 0.01 eV on average (0.9%).", "notes": ["In HSE06 O131 has left its own site at the end, and lies 0.3 Å from the vacancy's. So the vacancy has moved, and the energies that use the end include that move.", "In r²SCAN another route's end, with the products placed otherwise, lies 0.33 eV under this one's, so the barrier from there is that much higher.", "The two paths differ in whether Hf181–O251 changes, so some of the functionals' spread may come from that.", "In HSE06, HISS and r²SCAN the end has two electrons in the stack's own bands, or on atoms further from the site. Its energy then may depend on this thin cell, so no barrier or reaction energy uses it.", "In r²SCAN the top is lower with more unpaired spins than the path had, and has that state's energy, without a relaxation of its own."], "conventions": "The reaction energy is the end's less the start's. Each is this route's own local minimum, with the reactants or the products side by side, and their lowest form can lie well under it. Atoms keep their numbers in the clean stack, but for added ones and the site's own H, which follow those, and z runs across the layers. Each near atom is given in one periodic image, so a bond may cross the cell's edge. An IAO charge is an atom's charge in our DFT code's intrinsic atomic orbitals. This thin cell's gap is wider than the bulk's, so it can hold a carrier on atoms that it would leave in a thick layer.", "bonds_in_HSE06": {"broken": ["Ga6–O131", "Ga9–O241", "Zn24–H264", "Zn59–O83", "Hf175–H264", "Hf182–O192"], "formed": ["Zn24–O230", "Zn34–O83", "O78–H264", "Hf179–O198", "Hf181–O251"]}, "barrier_eV": {"HSE06": 2.22, "HISS": 2.49, "r²SCAN": 2.06}, "agreement_of_the_functionals": {"spread_of_the_barrier": "0.43 eV, or 19% of HSE06's barrier"}, "paths": {"HSE06": {"distance_along_it_angstrom": [0.0, 0.67, 1.43, 2.16, 3.1, 4.0, 5.02], "uncorrected_energy_eV": [0.0, 0.24, 1.04, 2.22, 1.34, 0.55, 0.46], "lengths_angstrom": {"Ga6–O131": [2.08, 2.11, 2.25, 2.24, 2.44, 2.99, 3.31], "Ga9–O241": [2.27, 2.32, 2.31, 2.31, 2.34, 2.44, 2.6], "Zn24–O230": [2.48, 2.35, 2.46, 2.69, 2.47, 2.08, 2.11], "Zn24–H264": [1.66, 1.65, 1.55, 1.71, 2.14, 2.27, 2.29], "Zn34–O83": [2.67, 2.55, 2.55, 2.53, 2.28, 2.14, 2.11], "Zn59–O83": [2.14, 2.18, 2.18, 2.2, 2.29, 2.45, 2.57], "O78–H264": [2.79, 2.55, 2.06, 1.28, 0.97, 0.98, 0.98], "Hf145–H264": [2.6, 2.26, 2.1, 2.19, 2.53, 2.53, 2.54], "Hf175–H264": [2.19, 2.59, 3.22, 3.76, 4.33, 4.38, 4.36], "Hf179–O198": [3.05, 3.01, 3.0, 3.0, 2.95, 2.82, 2.56], "Hf181–O251": [2.83, 2.82, 2.81, 2.81, 2.81, 2.77, 2.35], "Hf182–O192": [2.56, 2.62, 2.61, 2.61, 2.62, 2.72, 3.14]}}, "r²SCAN": {"distance_along_it_angstrom": [0.0, 0.85, 1.73, 2.69, 3.38, 3.97, 4.69], "uncorrected_energy_eV": [0.0, 0.17, 0.83, 2.06, 0.67, 0.34, 0.28], "lengths_angstrom": {"Ga6–O131": [2.08, 2.13, 2.49, 2.73, 2.87, 3.11, 3.32], "Ga9–O241": [2.26, 2.55, 2.58, 2.6, 2.6, 2.56, 2.57], "Zn24–O230": [2.48, 2.3, 2.18, 2.22, 2.06, 2.07, 2.12], "Zn24–H264": [1.65, 1.64, 1.57, 1.66, 2.07, 2.25, 2.27], "Zn34–O83": [2.68, 2.29, 2.24, 2.23, 2.12, 2.11, 2.11], "Zn59–O83": [2.14, 2.55, 2.58, 2.61, 2.64, 2.58, 2.57], "O78–H264": [2.77, 2.66, 2.28, 1.39, 0.98, 0.98, 0.99], "Hf145–H264": [2.55, 2.39, 2.21, 2.4, 2.46, 2.52, 2.54], "Hf175–H264": [2.21, 2.48, 3.14, 3.88, 4.19, 4.34, 4.38], "Hf179–O198": [2.98, 2.96, 2.93, 2.9, 2.85, 2.73, 2.56], "Hf182–O192": [2.58, 2.76, 2.78, 2.79, 2.79, 2.85, 3.11]}}}, "hydrogen's_vibrations_in_r²SCAN": {"moving_atoms_with_all_others_held": ["H264"], "harmonic_modes_per_cm": {"start": [727, 852, 1535], "top": ["1007i", 869, 1093], "end": [983, 992, 3191]}, "zero_point_energy_to_add_eV": {"barrier": {"H": -0.071, "D": -0.051}, "reverse_barrier": {"H": -0.199, "D": -0.14}, "reaction_energy": {"H": 0.127, "D": 0.09}}}, "rates": {"about": "Estimates as (kT/h) exp(−barrier/kT), with any zero-point term above, and with no entropy or tunnelling. They are for atoms that already lie as at that end, so the supply of a reactant isn't in them. A barrier under 0.15 eV has none, nor has a path with no top between its ends, or an end that is held or that lies over a dip. The isotope ratio is from the harmonic partition functions of the modes above. An error of 0.1 eV is a factor of 18 at 125 °C, and of 6 at 400 °C.", "forward at 125 °C": {"log10_per_second": {"HSE06": -14.3, "HISS": -17.7, "r²SCAN": -12.3}, "spread_in_decades": 5.4, "rate_over_that_with_D_for_every_moving_H": 2.0}, "forward at 400 °C": {"log10_per_second": {"HSE06": -2.9, "HISS": -5.0, "r²SCAN": -1.7}, "spread_in_decades": 3.3, "rate_over_that_with_D_for_every_moving_H": 1.6}}, "electrons_in_HSE06": {"gap of amorphous InGaZn₄O₇, eV": 2.47, "start": {"iao_charges": {"H264": -0.49, "Hf175": 1.42, "Hf145": 1.53, "Zn24": 1.45, "O78": -1.16}, "localised orbitals over the valence edge of amorphous InGaZn₄O₇": [{"eV": 0.17, "spin": "both", "filling": 1.0, "largest_shares": {"H264": 0.19, "O190": 0.13, "O243": 0.1, "O131": 0.08}}]}, "top": {"iao_charges": {"H264": -0.04, "Hf175": 1.37, "Hf145": 1.48, "Zn24": 1.06, "O78": -1.06}, "localised orbitals over the valence edge of amorphous InGaZn₄O₇": [{"eV": 2.23, "spin": "both", "filling": 1.0, "largest_shares": {"Zn24": 0.21, "H264": 0.2, "O78": 0.16, "O84": 0.06}}]}, "end": {"iao_charges": {"H264": 0.34, "Hf175": 1.45, "Hf145": 1.56, "Zn24": 1.47, "O78": -0.97}}}, "ends_in_HSE06": {"start": [{"atom": "H264", "bonds_angstrom": {"Zn24": 1.664, "Hf175": 2.193}, "bond_angles_degrees": [126.4]}, {"atom": "Hf175", "bonds_angstrom": {"O210": 1.944, "O131": 2.015, "O243": 2.059, "O195": 2.063, "O220": 2.146, "H264": 2.193}}, {"atom": "Hf145", "bonds_angstrom": {"O71": 2.014, "O78": 2.065, "O131": 2.096, "O238": 2.122, "O225": 2.128, "O201": 2.273}}, {"atom": "Zn24", "bonds_angstrom": {"H264": 1.664, "O84": 2.007, "O129": 2.076, "O68": 2.094}, "bond_angles_degrees": [93.3, 94.8, 96.4, 104.8, 110.1, 150.5]}, {"atom": "O78", "bonds_angstrom": {"Zn26": 1.92, "Zn34": 1.997, "Hf145": 2.065}, "bond_angles_degrees": [104.8, 119.3, 128.7]}], "end": [{"atom": "H264", "bonds_angstrom": {"O78": 0.982}}, {"atom": "Hf175", "bonds_angstrom": {"O210": 1.942, "O131": 1.949, "O243": 1.989, "O195": 2.052, "O220": 2.147}}, {"atom": "Hf145", "bonds_angstrom": {"O131": 1.973, "O71": 2.001, "O238": 2.004, "O225": 2.117, "O78": 2.214, "O201": 2.407}}, {"atom": "Zn24", "bonds_angstrom": {"O68": 1.926, "O129": 1.97, "O84": 1.972, "O230": 2.107}, "bond_angles_degrees": [84.8, 84.9, 106.6, 107.6, 109.8, 145.7]}, {"atom": "O78", "bonds_angstrom": {"H264": 0.982, "Zn26": 2.035, "Zn34": 2.2, "Hf145": 2.214}, "bond_angles_degrees": [92.7, 97.6, 105.4, 110.9, 113.9, 133.8]}]}, "near_atoms_in_HSE06_angstrom": {"start": {"H264": [1.24, -1.02, 0.75], "O78": [-0.86, 0.7, 0.11], "Zn24": [1.28, -0.33, -0.76], "Hf145": [-1.23, -0.77, 1.52], "Zn26": [0.35, 2.13, 0.54], "O84": [0.04, -1.3, -2.0], "O129": [2.12, 1.44, -0.06], "O201": [-2.35, -1.73, -0.21], "Zn34": [-2.11, 1.48, -1.23], "O131": [-0.41, -2.67, 1.21], "O230": [1.06, 1.28, -2.63], "Ga7": [-0.13, 0.04, -3.27], "Zn31": [-1.99, -1.59, -2.09], "O192": [1.2, 2.09, 2.37], "O71": [-0.65, 0.04, 3.27], "O101": [-1.97, 0.24, -2.88], "O68": [3.03, -1.07, -1.65], "O225": [-3.17, 0.02, 1.86], "Hf175": [1.55, -3.14, 1.22], "Zn28": [2.65, 2.25, -1.72], "O256": [-1.96, 2.39, 2.38], "Zn46": [-3.98, -0.7, 0.2], "O191": [3.64, -0.01, 1.79], "Zn29": [3.99, -0.82, 0.08], "Ga6": [-2.09, -3.54, 0.35], "O238": [-2.47, -2.16, 2.53], "O220": [1.62, -3.95, -0.77], "O243": [3.48, -2.64, 0.69], "O195": [2.26, -2.47, 3.03], "O83": [-4.14, 2.19, -2.82], "O251": [0.71, 0.8, 5.39], "O241": [5.08, 2.38, 0.94], "Hf182": [1.84, 4.45, 3.15], "Ga9": [-5.2, 2.22, -1.21], "Zn59": [5.15, 2.46, -4.09], "Hf181": [1.7, 3.08, 6.75], "Hf179": [2.38, 4.57, 11.24], "O198": [2.43, 4.11, -12.31]}, "top, those over 0.1 Å from the start": {"H264": [0.0, 0.0, 0.0], "O78": [-0.98, 0.81, 0.18], "Zn24": [1.41, -0.59, -0.76], "O84": [0.02, -1.38, -2.13], "O129": [2.19, 1.54, -0.05], "Zn34": [-2.2, 1.52, -1.28], "O131": [-0.34, -2.63, 1.36]}, "end, those over 0.1 Å from the start": {"H264": [-0.65, 0.06, -0.61], "O78": [-0.98, 0.72, 0.04], "Zn24": [1.56, -0.13, -1.16], "Hf145": [-1.21, -0.65, 1.76], "Zn26": [0.36, 2.19, 0.45], "O84": [0.03, -1.17, -1.86], "O201": [-2.24, -1.8, -0.08], "Zn34": [-2.39, 1.59, -1.41], "O131": [0.32, -1.73, 1.12], "O192": [1.07, 1.71, 2.26], "O71": [-0.69, 0.07, 3.56], "O68": [3.17, -1.07, -1.64], "Hf175": [1.71, -3.08, 1.28], "Zn28": [2.68, 2.35, -1.78], "Zn46": [-3.91, -0.75, 0.25], "Zn29": [4.18, -0.8, 0.07], "Ga6": [-2.25, -3.63, 0.25], "O238": [-2.24, -2.14, 2.62], "O195": [2.41, -2.46, 3.11], "O83": [-3.96, 2.13, -2.71], "O251": [0.86, 1.04, 5.57], "O241": [5.0, 2.43, 1.15], "Hf182": [1.85, 4.59, 3.24], "Ga9": [-5.23, 2.18, -1.32], "Zn59": [4.99, 2.46, -4.21], "Hf181": [1.65, 2.94, 6.71], "Hf179": [2.39, 4.54, 11.41], "O198": [2.44, 4.15, -12.63]}}, "other_routes_in_r²SCAN": ["Its top lies 0.05 eV under the given one's."], "run_times": ["r²SCAN relaxation in our DFT code (263 atoms): 108 s on 16 vCPUs (AMD EPYC).", "r²SCAN single point with a search for lower states in our DFT code, 5 runs (263 atoms): 173 to 1,027 s each on 32 vCPUs (AMD EPYC, Intel Xeon).", "sketches of the reaction's routes from a model of springs: 3 s on 2 vCPUs (AMD EPYC).", "searches for saddles and their ends with a learned potential, and not DFT (263 atoms): 44 s on one shared H100.", "r²SCAN single point in our DFT code, 4 runs (263 atoms): 61 to 113 s each on 16 vCPUs (AMD EPYC).", "r²SCAN relaxation of a reaction's end in our DFT code, 8 runs (263 atoms): 187 to 652 s each on 16 vCPUs (AMD EPYC, Intel Xeon).", "r²SCAN elastic band in our DFT code, 2 runs (263 atoms): 1,270 to 1,305 s each on 32 vCPUs (AMD EPYC).", "HSE06 relaxation in our DFT code (263 atoms): 42 s on one H200.", "HSE06 single point with a search for lower states in our DFT code (263 atoms): 1,211 s on 32 vCPUs (AMD EPYC).", "HSE06 relaxation of a reaction's end in our DFT code, 2 runs (263 atoms): 21 to 31 s each on one H100.", "HSE06 elastic band in our DFT code (263 atoms): 205 s on one H200.", "HSE06 single point with a search for lower states in our DFT code (263 atoms): 60 s on one H200.", "HSE06 single point with a search for lower states in our DFT code, 3 runs (263 atoms): 66 to 80 s each on one H100.", "HISS single point with a search for lower states in our DFT code, 2 runs (263 atoms): 108 to 207 s each on one H200.", "HISS single point with a search for lower states in our DFT code (263 atoms): 1,617 s on 32 vCPUs (AMD EPYC).", "HISS single point with a search for lower states in our DFT code, 2 runs (263 atoms): 94 to 123 s each on one H100.", "r²SCAN displacements of hydrogen in our DFT code, 3 runs (263 atoms): 253 to 381 s each on 16 vCPUs (AMD EPYC)."]}